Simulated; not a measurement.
{"formula": "CaNbO4", "space_group": "P-1", "property": "relaxed structure and formation energy", "method": {"name": "r²SCAN", "program": "dft", "known_error": "On oxides and halides in our tests, it missed measured formation enthalpies by 0.07 eV per atom and volumes by 1% on average. Its competing phases and elements may have used any of our builds. Put on one zero, their energies agreed within 0.13 meV per atom in nine of ten, but about one magnetic run in fifty ended in another state."}, "notes": ["A learned potential took the relaxation's first steps, and DFT finished it. No distortion of lower symmetry was looked for, except any that an order of spins or orbitals brings, so the crystal may be unstable against one.", "The hull is built from a list of measured and predicted phases of these elements, in the same method. Most of those were relaxed by a learned potential and then loosely by DFT, which in a few left the potential's cell as it was.", "In our tests the cohesive energies of 22 transition metals missed by 0.4 eV per atom on average, and a compound carries its elements' errors in proportion.", "A label such as O1 counts that element's sites, in the structure's order.", "The formation energy is relative to fcc Ca, bcc Nb and O₂ molecules.", "Our list of phases has no other structure of this formula, so none was compared.", "In a wide-gap oxide of Ti, V, Nb, Ta, Mo or W, the gap in r²SCAN is typically 0 to 15% below the measured edge of absorption, by our tests."], "structure": {"cell": {"a": 5.289, "b": 5.408, "c": 6.408, "alpha": 70.84, "beta": 78.31, "gamma": 83.44}, "sites": [["Ca", "2i", 0.2029, 0.4249, 0.235], ["Nb", "2i", 0.2723, 0.0827, 0.8496], ["O", "2i", 0.0158, 0.8058, 0.9269], ["O", "2i", 0.1766, 0.3476, 0.6175], ["O", "2i", 0.4873, 0.0544, 0.3848], ["O", "2i", 0.4966, 0.7532, 0.041]], "relaxed_in": "r²SCAN", "before_relaxation": {"source": "a calculated one from the Alexandria database", "space_group": "P-1", "cell": {"a": 5.363, "b": 5.48, "c": 6.465, "alpha": 71.12, "beta": 78.77, "gamma": 83.55}, "sites": [["Ca", "2i", 0.2044, 0.4266, 0.2338], ["Nb", "2i", 0.271, 0.0817, 0.8499], ["O", "2i", 0.0149, 0.8039, 0.927], ["O", "2i", 0.1737, 0.345, 0.6156], ["O", "2i", 0.4897, 0.0559, 0.3843], ["O", "2i", 0.4966, 0.752, 0.0407]]}}, "values": {"formation_energy_eV_per_atom": -2.869, "energy_above_hull_meV_per_atom": 67, "cohesive_energy_eV_per_atom": 6.18, "band_gap_eV": 3.53, "gap_is_direct": false, "least_direct_gap_eV": 3.58, "density_g_per_cm3": 3.86, "volume_Å3_per_atom": 14.11, "magnetic_order": "none", "dimensions_of_bonding": 3, "is_polar": false, "nearest_neighbours_Å": {"O–O": 1.43, "Nb–O": 1.81, "Ca–O": 2.32}, "neighbours": {"Ca": "7 O at 2.32 to 2.60 Å", "Nb": "6 O at 1.81 to 2.18 Å", "O1": "2 Nb at 2.01 and 2.05 Å (102° apart) and 2 Ca at 2.37 and 2.60 Å", "O2": "1 Nb at 1.81 Å and 2 Ca at 2.32 and 2.42 Å", "O3": "1 O at 1.43 Å, 1 Nb at 2.04 Å (O–O–Nb 120°) and 1 Ca at 2.42 Å", "O4": "2 Nb at 1.94 and 2.18 Å and 2 Ca at 2.35 and 2.49 Å"}, "shortest_distances_of_other_pairs_Å": {"Nb–Nb": 3.17, "Ca–Nb": 3.43, "Ca–Ca": 3.84}, "lowest_mixture_of_other_formulas": [{"formula": "Ca2Nb2O7", "space_group": "P2_1", "share_of_atoms": 0.917, "formation_energy_eV_per_atom": -3.2, "structure_is_from": "the Materials Project"}, {"formula": "O2", "space_group": "C2/m", "share_of_atoms": 0.083, "formation_energy_eV_per_atom": -0.028, "structure_is_from": "the Materials Project"}], "energy_above_that_mixture_meV_per_atom": 67}, "notes_on_the_results": {"notes": ["Through its 7 O, Ca shares edges with 3 Ca and 4 Nb, and corners with 3 Nb. Through its 6 O, Nb shares edges with 4 Ca and 2 Nb, and corners with 3 Ca.", "No moments survive from a start with parallel spins.", "The band gap is indirect, from Γ to a point near k = (−0.32, 0.25, 0.45). The least direct gap lies at a point near k = (0.38, −0.15, 0.48). Here k is in the reciprocal axes of the conventional cell."]}, "run_times": {"relaxation_and_ground_state": ["The learned potential PET-MAD, first guess at the structure, which DFT may not use (12 atoms): 14 s on 4 vCPUs (AMD EPYC).", "r²SCAN single point (12 atoms, 60 k-points, spin-polarised): 9 s on 4 vCPUs (AMD EPYC).", "r²SCAN single point (12 atoms, 240 k-points): 8 s on 16 vCPUs (AMD EPYC).", "r²SCAN relaxation (12 atoms, 60 k-points, 9 steps): 9 s on 16 vCPUs (AMD EPYC).", "r²SCAN single point with band energies (12 atoms, 60 k-points, bands at 203 k-points): 14 s on 16 vCPUs (AMD EPYC).", "r²SCAN single point with band energies (12 atoms, 60 k-points, bands at 52 k-points): 9 s on 4 vCPUs (AMD EPYC).", "Together these used 10 vCPU-minutes."]}}